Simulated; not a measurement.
{"formula": "Ba3PaPu2O9", "space_group": "C2/m", "property": "magnetic ground state among collinear orders", "method": {"name": "r²SCAN+U (U = 1 eV on Pu)", "program": "dft", "known_error": "Our tests don't give its error for the magnetic order of a compound of Np or Pu, and it can choose the wrong order, or give one to a crystal that really has none."}, "notes": ["The moments are spins alone, and a site's is that within a sphere whose radius is about 0.4 of its atom's shortest bond.", "A label such as O1 counts that element's sites, in the structure's order.", "The values with spin–orbit coupling rest on a further run, with no atom moved and the spins started along c. All the others leave it out. A small change in an actinide's spin doesn't show that the coupling matters little.", "Few compounds of Pa have been made, so a missing competing phase is likelier than usual.", "The moments on plutonium are the spins alone, without the orbital moment, which opposes the spin and is usually as large or larger. The real moments on plutonium, and their order, may be quite different, or they may vanish."], "caution": "Some of these results are doubtful; see the notes after them.", "values": {"magnetic_order": "antiferromagnetic", "kind_of_order_is_decided_in_this_method": true, "net_moment_μB_per_formula_unit": 0.0, "site_moments_μB": {"Pu": [3.9, -3.9], "O1": [0.09, -0.09], "O3": [0.03, -0.03]}, "with_spin_orbit": {"sizes_of_spin_moments_μB": {"Pu": 3.73}}, "without_it_on_the_same_k_points": {"sizes_of_spin_moments_μB": {"Pu": 3.9}}, "list_of_orders": [{"order": "the ground state's order (spins opposed in none of the Pu–Pu pairs at 4.39 Å, all at 4.54 Å, 1/3 at 6.21 Å, none at 6.23 Å and all at 6.25 Å)", "energy_meV_per_magnetic_atom": -4.2}, {"order": "spins opposed in none of the Pu–Pu pairs at 4.39 Å, all at 4.54 Å, 2/3 at 6.21 Å, none at 6.23 Å and all at 6.25 Å", "energy_meV_per_magnetic_atom": -3.9}, {"order": "spins opposed in none of the Pu–Pu pairs at 4.39 Å, half at 4.54 Å, 1/3 at 6.21 Å, all at 6.23 Å and half at 6.25 Å", "energy_meV_per_magnetic_atom": -2.7}, {"order": "spins opposed in none of the Pu–Pu pairs at 4.39 Å, half at 4.54 Å, 2/3 at 6.21 Å, all at 6.23 Å and half at 6.25 Å", "energy_meV_per_magnetic_atom": -2.3}, {"order": "parallel spins", "energy_meV_per_magnetic_atom": 0}, {"order": "spins opposed in all of the Pu–Pu pairs at 4.39 Å, all at 4.54 Å, none at 6.21 Å, none at 6.23 Å and none at 6.25 Å", "energy_meV_per_magnetic_atom": 57}]}, "structure": {"cell": {"a": 10.832, "b": 6.232, "c": 7.722, "beta": 90.86}, "sites": [["Ba", "2a", 0, 0, 0], ["Ba", "4i", 0.336, 0, 0.3085], ["Pa", "2c", 0, 0, 0.5], ["Pu", "4i", 0.3374, 0, 0.8272], ["O", "2b", 0, 0.5, 0], ["O", "4e", 0.25, 0.25, 0], ["O", "4i", 0.1914, 0, 0.6038], ["O", "8j", 0.0456, 0.2434, 0.3119]], "relaxed_in": "r²SCAN+U (U = 1 eV on Pu)", "starting_structure": "a calculated one from the Alexandria database"}, "ground_state": {"method": "r²SCAN+U", "program": "dft", "energy_above_hull_meV_per_atom": 37}, "notes_on_the_results": {"notes": ["By their coarse meshes of k-points, the list's energies can be several meV off.", "The crystal's relaxation began in space group P-3m1 with 15 atoms in the primitive cell, and didn't keep that symmetry.", "Spins are parallel out to 4.39 Å, and opposed in all of the Pu–Pu pairs at 4.54 Å and in 1/3 at 6.21 Å. The pairs that O bridges at over 140° are Pu–O–Pu at 4.39 Å (180°), all parallel; and Pu–O–Pu at 4.54 Å (180°), all opposed.", "This is the lowest state found from 12 collinear starts. The list's distances and energies, per Pu, are from rougher runs with fewer k-points, on the structure relaxed from parallel spins. With the full k-points, and relaxed only where that promised a gain, this state lies 3.1 meV per Pu below parallel spins. Relaxing this order promised next to no gain, so its structure is the one to which the parallel start relaxed. The list leaves out further states, from −0.8 up. In the list, the state at +57 is a metal.", "The electrons with a U may settle in several states, and this is the lowest that a search found in this cell. The orbitals with a U have less symmetry than the starting structure, and the atoms were free to follow. An order of f orbitals can distort a crystal far more here than it really does."]}}